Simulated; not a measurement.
{"material": "Pb(001) on SiO₂(0001) (quartz structure)", "family": "metal films on oxides and halides", "design": {"metal": "Pb(001)", "substrate": "SiO2(0001)"}, "interface": "Pb(001) on SiO₂(0001) (quartz structure)", "metal_structure": "fcc", "model": "A clean film on a clean face, at 0 K. It is strained to a common cell with at least six of its atoms to a layer, and never to a smaller one or a multiple of that, even where the two lattices match, so it usually meets the face at many different sites. The work of adhesion is the work to part them, or twice the metal's surface energy if that is less. The contact angle follows from it by the Young–Dupré equation.", "method": "r²SCAN+rVV10 with PAW, in the DFT code. The learned potential PET-MAD searched for the face's reconstruction and the film's placing, and DFT relaxed the lowest that it found, with the ceramic's lower half held and the film's outer layers rigid. There is no dipole correction. The metal's surface energy is for the film's own strain, by r²SCAN+rVV10, with its own PAW datasets and a smooth cutoff centred on 330 eV. The crystal was strained in the plane as the film is, and its planes' spacing was relaxed. A slab of eight such planes, with one cell in the plane and so no room to reconstruct, was relaxed, and counted from that crystal. With no strain that method gives 0.47 J/m², against 0.47 at 450 eV in the DFT code. Each material's crystal and the ceramic's surface energy were calculated once beforehand, and aren't among this design's timed runs. The crystals are from the DFT code, and a surface energy whose method isn't given above is from the DFT code.", "check_against_measurements": {"summary": "The work of adhesion was compared with published wetting, mostly read at second hand (Harding 1970, Ogino 1973, Li 1992, Gladkikh 2015, and others). Nearly all is of liquid drops, whose works were divided by 0.78, the median ratio of the liquids' measured tensions to the calculated surface energies. On 46 pairs, changes were 0.73 J/m² off, against 0.84 for predicting none, but changes of substrate alone were no better than predicting none, and Fe, Co and Ni on silica came out about 1 J/m² too low. So the least change is supported only for a change of metal. A single contact angle, fitted to all pairs, does better, at 0.60. Pairs that reacted in the laboratory were left out, though some are allowed here, such as Ti on MgO. The angle was not scored, and the height and the barrier are unchecked. Three pairs that were found later, on Y₂O₃ and BaTiO₃, were missed by 0.4 to 0.6 J/m², and leave those figures nearly as they are. Only 16 of the listed crystals were compared, so the rest are unchecked, as are films of Sb, Bi and compounds.", "properties": {"work of adhesion": {"bar": "missed, with an error in a change of 0.73 J/m² where at most 0.45 was allowed, and 73% of signs right where 80% were needed", "least_change_taken_as_resolved": "0.8 J/m²"}}, "failed": {"a work of adhesion's change between two substrates": "an error in a change of 0.68 J/m², against a bar of 0.45 and 0.60 for predicting no change"}}, "caution": "Some of these results are doubtful; see the notes after them.", "work_of_adhesion_J_per_m2": 0.23, "work_to_part_J_per_m2": 0.23, "work_to_part_before_sides_relax_J_per_m2": 0.23, "work_to_part_by_PET_MAD_J_per_m2": 0.18, "given_back_as_sides_relax_J_per_m2": {"film": 0.0, "ceramic": 0.0}, "contact_angle_degrees": 122, "metal_surface_energy_J_per_m2": 0.49, "ceramic_surface_energy_mean_of_both_faces_J_per_m2": 0.79, "first_layer_above_highest_ceramic_atom_angstrom": 3.43, "first_layer_to_nearest_ceramic_atom": {"Pb–O": {"least_angstrom": 3.56, "mean_angstrom": 3.73, "film_atoms": 9, "film_atoms_near_the_least": 9, "near_means_within_angstrom": 0.35}, "Pb–Si": {"least_angstrom": 4.13, "mean_angstrom": 4.31, "film_atoms": 9, "film_atoms_near_the_least": 8, "near_means_within_angstrom": 0.35}}, "in_the_top_angstrom_of_a_cell_of_the_bare_face": "3 O and 2 Si", "area_angstrom2": 102.8, "film_principal_strains": [-0.0164, -0.0535], "angle_as_laid_between_film_shortest_in_plane_bond_and_face_shortest_repeat_degrees": 16.1, "k_mesh": [5, 1, 1], "electron_barrier_with_HSE06_edges_eV": 1.8, "ceramic_HSE06_gap_on_its_mesh_eV": 7.91, "barrier_range_over_the_middle_atoms_eV": 0.09, "barrier_definition": "The bulk's HSE06 conduction edge, lined up on the electrostatic potential at the slab's middle atoms, less the slab's r²SCAN+rVV10 Fermi level. The range is the span of those atoms' line-ups. That span is between single sites of a thin, relaxed slab, and isn't the mean's error. In 173 test designs the innermost atoms alone moved the mean by at most about 0.25 eV.", "structure_relaxed_by_PET_MAD": {"cell_angstrom": [[-2.436, 4.22, 0.0], [-17.055, -12.66, 0.0], [0.0, 0.0, 36.054]], "elements": ["O", "O", "O", "O", "O", "Si", "Si", "Si", "Si", "Si", "O", "O", "O", "O", "O", "O", "O", "O", "O", "O", "Si", "Si", "Si", "Si", "Si", "O", "O", "O", "O", "O", "O", "O", "O", "O", "O", "Si", "Si", "Si", "Si", "Si", "O", "O", "O", "O", "O", "O", "O", "O", "O", "O", "Si", "Si", "Si", "Si", "Si", "O", "O", "O", "O", "O", "O", "O", "O", "O", "O", "Si", "Si", "Si", "Si", "Si", "O", "O", "O", "O", "O", "O", "O", "O", "O", "O", "Si", "Si", "Si", "Si", "Si", "O", "O", "O", "O", "O", "O", "O", "O", "O", "O", "Si", "Si", "Si", "Si", "Si", "O", "O", "O", "O", "O", "O", "O", "O", "O", "O", "Si", "Si", "Si", "Si", "Si", "O", "O", "O", "O", "O", "O", "O", "O", "O", "O", "Si", "Si", "Si", "Si", "Si", "O", "O", "O", "O", "O", "Pb", "Pb", "Pb", "Pb", "Pb", "Pb", "Pb", "Pb", "Pb", "Pb", "Pb", "Pb", "Pb", "Pb", "Pb", "Pb", "Pb", "Pb", "Pb", "Pb", "Pb", "Pb", "Pb", "Pb", "Pb", "Pb", "Pb", "Pb", "Pb", "Pb", "Pb", "Pb", "Pb", "Pb", "Pb", "Pb"], "positions_angstrom": [[-15.208, -10.373, 5.584], [-10.335, -1.933, 5.584], [-12.772, -6.153, 5.584], [-3.026, 2.287, 5.584], [-5.462, -1.933, 5.584], [-15.798, -8.987, 6.124], [-8.488, -4.767, 6.124], [-13.361, -4.767, 6.124], [-1.179, -0.547, 6.124], [-6.052, -0.547, 6.124], [-17.271, -11.983, 5.731], [-12.398, -3.543, 5.731], [-14.834, -7.763, 5.731], [-5.089, 0.677, 5.731], [-7.525, -3.543, 5.731], [-17.26, -8.72, 5.5], [-9.951, -4.5, 5.5], [-12.387, -8.72, 5.5], [-2.642, -0.28, 5.5], [-7.515, -0.28, 5.5], [-18.173, -7.563, 6.151], [-10.864, -3.343, 6.151], [-13.3, -7.563, 6.151], [-3.554, 0.877, 6.151], [-5.991, -3.343, 6.151], [-15.942, -9.103, 7.738], [-8.633, -4.883, 7.738], [-13.506, -4.883, 7.738], [-1.324, -0.663, 7.738], [-6.196, -0.663, 7.738], [-18.041, -7.615, 7.778], [-10.732, -3.395, 7.778], [-13.168, -7.615, 7.778], [-3.422, 0.825, 7.778], [-5.859, -3.395, 7.778], [-17.121, -8.571, 8.711], [-9.812, -4.351, 8.711], [-12.248, -8.571, 8.711], [-2.503, -0.132, 8.711], [-7.375, -0.132, 8.711], [-18.084, -9.734, 9.27], [-10.775, -5.514, 9.27], [-13.211, -9.734, 9.27], [-3.466, -1.294, 9.27], [-8.338, -1.294, 9.27], [-16.415, -7.883, 9.984], [-9.106, -3.663, 9.984], [-11.543, -7.883, 9.984], [-1.797, 0.557, 9.984], [-6.67, 0.557, 9.984], [-15.756, -6.518, 10.525], [-8.447, -2.298, 10.525], [-10.884, -6.518, 10.525], [-1.138, 1.922, 10.525], [-3.574, -2.298, 10.525], [-16.714, -10.957, 11.128], [-9.405, -6.737, 11.128], [-14.277, -6.737, 11.128], [-4.532, 1.703, 11.128], [-6.968, -2.517, 11.128], [-14.269, -10.173, 11.708], [-9.397, -1.733, 11.708], [-11.833, -5.953, 11.708], [-2.087, 2.487, 11.708], [-4.524, -1.733, 11.708], [-15.749, -10.398, 12.306], [-8.44, -6.179, 12.306], [-13.313, -6.179, 12.306], [-3.567, 2.261, 12.306], [-6.004, -1.959, 12.306], [-16.247, -9.0, 12.948], [-8.937, -4.78, 12.948], [-13.81, -4.781, 12.951], [-1.628, -0.561, 12.95], [-6.502, -0.561, 12.95], [-15.738, -11.512, 13.493], [-10.865, -3.072, 13.493], [-13.301, -7.295, 13.492], [-3.556, 1.146, 13.492], [-5.992, -3.073, 13.493], [-17.238, -8.451, 14.094], [-9.928, -4.231, 14.094], [-12.365, -8.453, 14.097], [-2.62, -0.012, 14.096], [-7.493, -0.012, 14.096], [-18.094, -9.697, 14.665], [-10.781, -5.478, 14.668], [-13.213, -9.701, 14.675], [-3.469, -1.26, 14.674], [-8.345, -1.258, 14.674], [-16.455, -7.85, 15.382], [-9.144, -3.628, 15.382], [-11.58, -7.847, 15.383], [-1.836, 0.593, 15.382], [-6.708, 0.591, 15.383], [-15.915, -6.442, 15.924], [-8.608, -2.219, 15.923], [-11.046, -6.435, 15.919], [-1.302, 2.006, 15.917], [-3.733, -2.22, 15.923], [-17.08, -10.976, 16.882], [-9.772, -6.758, 16.888], [-14.642, -6.778, 16.891], [-4.898, 1.667, 16.892], [-7.333, -2.55, 16.889], [-14.516, -9.904, 16.926], [-9.648, -1.463, 16.926], [-12.09, -5.677, 16.915], [-2.345, 2.762, 16.916], [-4.774, -1.462, 16.924], [-16.968, -11.06, 18.491], [-9.66, -6.842, 18.498], [-14.53, -6.854, 18.501], [-4.784, 1.589, 18.502], [-7.221, -2.63, 18.499], [-1.362, 1.83, 19.176], [-11.11, -6.609, 19.179], [-15.977, -6.622, 19.187], [-3.797, -2.398, 19.186], [-8.668, -2.399, 19.186], [-18.831, -8.269, 18.953], [-11.524, -4.051, 18.958], [-13.951, -8.279, 18.968], [-4.208, 0.163, 18.968], [-6.642, -4.056, 18.964], [-2.331, 2.946, 18.514], [-12.079, -5.494, 18.514], [-14.506, -9.723, 18.525], [-4.764, -1.28, 18.522], [-9.635, -1.281, 18.525], [-3.818, 2.741, 19.089], [-13.566, -5.697, 19.084], [-15.999, -9.916, 19.087], [-6.255, -1.477, 19.087], [-8.688, -5.698, 19.093], [-6.762, -0.381, 22.544], [-5.946, 2.909, 22.565], [-10.815, -2.713, 22.578], [-10.012, 0.562, 22.578], [-14.879, -5.061, 22.554], [-14.061, -1.778, 22.585], [-18.94, -7.412, 22.599], [-18.131, -4.122, 22.57], [-22.193, -6.475, 22.578], [-7.976, 1.737, 25.034], [-4.736, 0.795, 25.04], [-12.036, -0.605, 25.06], [-8.784, -1.542, 25.047], [-16.099, -2.951, 25.043], [-12.853, -3.89, 25.049], [-20.158, -5.297, 25.057], [-16.904, -6.23, 25.046], [-20.978, -8.583, 25.057], [-6.767, -0.347, 28.078], [-5.955, 2.936, 28.078], [-10.827, -2.691, 28.078], [-10.015, 0.591, 28.078], [-14.888, -5.036, 28.078], [-14.076, -1.753, 28.078], [-18.949, -7.38, 28.078], [-18.137, -4.098, 28.078], [-22.197, -6.442, 28.078], [-7.985, 1.763, 30.554], [-4.736, 0.826, 30.554], [-12.046, -0.581, 30.554], [-8.797, -1.519, 30.554], [-16.106, -2.926, 30.554], [-12.858, -3.863, 30.554], [-20.167, -5.27, 30.554], [-16.918, -6.208, 30.554], [-20.979, -8.552, 30.554]]}, "structure_relaxed_by_DFT": {"cell_angstrom": [[-2.436, 4.22, 0.0], [-17.055, -12.66, 0.0], [0.0, 0.0, 36.054]], "elements": ["O", "O", "O", "O", "O", "Si", "Si", "Si", "Si", "Si", "O", "O", "O", "O", "O", "O", "O", "O", "O", "O", "Si", "Si", "Si", "Si", "Si", "O", "O", "O", "O", "O", "O", "O", "O", "O", "O", "Si", "Si", "Si", "Si", "Si", "O", "O", "O", "O", "O", "O", "O", "O", "O", "O", "Si", "Si", "Si", "Si", "Si", "O", "O", "O", "O", "O", "O", "O", "O", "O", "O", "Si", "Si", "Si", "Si", "Si", "O", "O", "O", "O", "O", "O", "O", "O", "O", "O", "Si", "Si", "Si", "Si", "Si", "O", "O", "O", "O", "O", "O", "O", "O", "O", "O", "Si", "Si", "Si", "Si", "Si", "O", "O", "O", "O", "O", "O", "O", "O", "O", "O", "Si", "Si", "Si", "Si", "Si", "O", "O", "O", "O", "O", "O", "O", "O", "O", "O", "Si", "Si", "Si", "Si", "Si", "O", "O", "O", "O", "O", "Pb", "Pb", "Pb", "Pb", "Pb", "Pb", "Pb", "Pb", "Pb", "Pb", "Pb", "Pb", "Pb", "Pb", "Pb", "Pb", "Pb", "Pb", "Pb", "Pb", "Pb", "Pb", "Pb", "Pb", "Pb", "Pb", "Pb", "Pb", "Pb", "Pb", "Pb", "Pb", "Pb", "Pb", "Pb", "Pb"], "positions_angstrom": [[-15.208, -10.373, 5.584], [-10.335, -1.933, 5.584], [-12.772, -6.153, 5.584], [-3.026, 2.287, 5.584], [-5.462, -1.933, 5.584], [-15.798, -8.987, 6.124], [-8.488, -4.767, 6.124], [-13.361, -4.767, 6.124], [-1.179, -0.547, 6.124], [-6.052, -0.547, 6.124], [-17.271, -11.983, 5.731], [-12.398, -3.543, 5.731], [-14.834, -7.763, 5.731], [-5.089, 0.677, 5.731], [-7.525, -3.543, 5.731], [-17.26, -8.72, 5.5], [-9.951, -4.5, 5.5], [-12.387, -8.72, 5.5], [-2.642, -0.28, 5.5], [-7.515, -0.28, 5.5], [-18.173, -7.563, 6.151], [-10.864, -3.343, 6.151], [-13.3, -7.563, 6.151], [-3.554, 0.877, 6.151], [-5.991, -3.343, 6.151], [-15.942, -9.103, 7.738], [-8.633, -4.883, 7.738], [-13.506, -4.883, 7.738], [-1.324, -0.663, 7.738], [-6.196, -0.663, 7.738], [-18.041, -7.615, 7.778], [-10.732, -3.395, 7.778], [-13.168, -7.615, 7.778], [-3.422, 0.825, 7.778], [-5.859, -3.395, 7.778], [-17.121, -8.571, 8.711], [-9.812, -4.351, 8.711], [-12.248, -8.571, 8.711], [-2.503, -0.132, 8.711], [-7.375, -0.132, 8.711], [-18.084, -9.734, 9.27], [-10.775, -5.514, 9.27], [-13.211, -9.734, 9.27], [-3.466, -1.294, 9.27], [-8.338, -1.294, 9.27], [-16.415, -7.883, 9.984], [-9.106, -3.663, 9.984], [-11.543, -7.883, 9.984], [-1.797, 0.557, 9.984], [-6.67, 0.557, 9.984], [-15.756, -6.518, 10.525], [-8.447, -2.298, 10.525], [-10.884, -6.518, 10.525], [-1.138, 1.922, 10.525], [-3.574, -2.298, 10.525], [-16.714, -10.957, 11.128], [-9.405, -6.737, 11.128], [-14.277, -6.737, 11.128], [-4.532, 1.703, 11.128], [-6.968, -2.517, 11.128], [-14.269, -10.173, 11.708], [-9.397, -1.733, 11.708], [-11.833, -5.953, 11.708], [-2.087, 2.487, 11.708], [-4.524, -1.733, 11.708], [-15.749, -10.398, 12.306], [-8.44, -6.179, 12.306], [-13.313, -6.179, 12.306], [-3.567, 2.261, 12.306], [-6.004, -1.959, 12.306], [-16.243, -8.991, 12.925], [-8.934, -4.771, 12.924], [-13.808, -4.772, 12.926], [-1.625, -0.552, 12.925], [-6.498, -0.552, 12.926], [-15.742, -11.522, 13.474], [-10.869, -3.082, 13.475], [-13.306, -7.303, 13.474], [-3.56, 1.137, 13.474], [-5.997, -3.083, 13.474], [-17.239, -8.459, 14.087], [-9.929, -4.239, 14.086], [-12.367, -8.46, 14.088], [-2.62, -0.02, 14.087], [-7.494, -0.02, 14.087], [-18.087, -9.722, 14.615], [-10.777, -5.502, 14.615], [-13.212, -9.723, 14.622], [-3.466, -1.283, 14.619], [-8.34, -1.283, 14.619], [-16.45, -7.854, 15.357], [-9.14, -3.635, 15.356], [-11.576, -7.854, 15.355], [-1.829, 0.586, 15.355], [-6.705, 0.586, 15.356], [-15.905, -6.442, 15.904], [-8.597, -2.22, 15.902], [-11.033, -6.439, 15.898], [-1.288, 2.002, 15.898], [-3.723, -2.221, 15.901], [-17.054, -10.975, 16.83], [-9.744, -6.758, 16.828], [-14.619, -6.767, 16.837], [-4.872, 1.674, 16.833], [-7.309, -2.542, 16.834], [-14.508, -9.889, 16.875], [-9.637, -1.449, 16.871], [-12.076, -5.667, 16.865], [-2.332, 2.772, 16.866], [-4.763, -1.448, 16.87], [-16.943, -11.057, 18.455], [-9.633, -6.84, 18.453], [-14.506, -6.842, 18.462], [-4.76, 1.597, 18.458], [-7.198, -2.619, 18.459], [-1.35, 1.813, 19.101], [-11.096, -6.631, 19.097], [-15.966, -6.629, 19.112], [-3.786, -2.413, 19.104], [-8.658, -2.407, 19.109], [-18.783, -8.265, 18.877], [-11.472, -4.046, 18.878], [-13.909, -8.267, 18.892], [-4.163, 0.172, 18.888], [-6.6, -4.046, 18.884], [-2.309, 2.951, 18.478], [-12.053, -5.49, 18.478], [-14.488, -9.711, 18.488], [-4.743, -1.272, 18.484], [-9.617, -1.27, 18.484], [-3.808, 2.77, 19.014], [-13.551, -5.67, 19.016], [-15.989, -9.89, 19.018], [-6.242, -1.451, 19.017], [-8.681, -5.669, 19.014], [-6.769, -0.354, 22.516], [-5.954, 2.935, 22.548], [-10.828, -2.707, 22.548], [-10.018, 0.579, 22.542], [-14.887, -5.035, 22.524], [-14.079, -1.766, 22.558], [-18.947, -7.4, 22.549], [-18.143, -4.104, 22.526], [-22.204, -6.457, 22.55], [-7.989, 1.755, 24.912], [-4.749, 0.814, 24.924], [-12.047, -0.589, 24.925], [-8.794, -1.523, 24.914], [-16.119, -2.937, 24.919], [-12.865, -3.875, 24.928], [-20.165, -5.278, 24.918], [-16.916, -6.211, 24.908], [-20.981, -8.561, 24.93], [-6.767, -0.358, 27.718], [-5.955, 2.924, 27.718], [-10.828, -2.702, 27.718], [-10.016, 0.58, 27.718], [-14.889, -5.047, 27.718], [-14.076, -1.765, 27.718], [-18.949, -7.391, 27.718], [-18.137, -4.109, 27.718], [-22.198, -6.454, 27.718], [-7.986, 1.752, 30.195], [-4.737, 0.814, 30.195], [-12.046, -0.592, 30.195], [-8.798, -1.53, 30.195], [-16.107, -2.937, 30.195], [-12.858, -3.875, 30.195], [-20.167, -5.281, 30.195], [-16.919, -6.219, 30.195], [-20.98, -8.564, 30.195]]}, "notes_on_the_results": {"warnings": ["To fit the cell, the film's area is reduced by over 5%. The metal's surface energy is that strained film's. The comparison with measurements used unstrained ones, so it doesn't test this one.", "The work to part, the contact angle and any cap on the work of adhesion are the strained film's too. A thick film or a drop would shed the strain, and its values would need a less strained cell."]}, "run_times": ["search of a film's placings with PET-MAD (171 atoms): 99 s on 16 vCPUs (AMD EPYC).", "r²SCAN+rVV10 relaxation of a slab, 5 runs (36 to 171 atoms): 59 to 279 s each on 16 vCPUs (AMD EPYC, Intel Xeon).", "r²SCAN+rVV10 relaxation of a joined cell (171 atoms): 850 s on 16 vCPUs (Intel Xeon).", "r²SCAN+rVV10 relaxation of a bare slab, 2 runs (135 atoms): 245 to 290 s each on 16 vCPUs (Intel Xeon).", "r²SCAN+rVV10 relaxation of a bare film in the DFT code, 2 runs (36 atoms): 48 to 252 s each on 16 vCPUs (AMD EPYC, Intel Xeon).", "r²SCAN+rVV10 single point of a crystal (9 atoms): 11 s on 16 vCPUs (Intel Xeon).", "HSE06 single point of a crystal (9 atoms): 10 s on 16 vCPUs (AMD EPYC).", "r²SCAN+rVV10 single point of a joined cell (171 atoms): 84 s on 16 vCPUs (AMD EPYC).", "r²SCAN+rVV10 relaxation of a metal's crystal and slab, 2 runs (8 atoms): 25 to 26 s each on 16 vCPUs (Intel Xeon)."]}